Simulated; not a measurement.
{"formula": "Zr4IrAu", "space_group": "P4/mmm", "property": "optical response and colour of a metal", "method": {"name": "r²SCAN", "program": "dft", "known_error": "In our tests on 21 metals, its reflectance near 633 nm missed the measured one by 4 percentage points in the median, but by 19 to 28 in copper, TiN and AuAl₂, and in an earlier test by 38 in VN."}, "notes": ["The spectrum is that of independent particles, without local fields or spin–orbit coupling. The free electrons' damping isn't calculated, but taken as 0.1 eV. The transitions between bands are smeared by 0.1 eV, and their lifetimes, which would smooth peaks and dips, are left out.", "A reflectance is a flat surface's at normal incidence, and the colour is that of its mirror reflection in daylight. They and ε are means over polarisations. The film is free-standing and has that mean ε, and the sunlight is AM1.5G. The sphere is far smaller than the wavelength, and a value for a range is a mean over photon energy.", "The lowest plasmon is taken as the first energy at which ε₁ rises through zero with an ε₂ under 2, or under 5 if that zero is sharp. The strongest peak of energy loss can lie far higher. Over 8 eV ε₁ often grazes zero, so the plasmon can be many eV wide, and another zero could have counted. Its energy hasn't been tested against measurement."], "values": {"unscreened_plasma_energy_of_free_electrons_eV": 3.64, "least_unscreened_plasma_energy_over_polarisations_eV": 2.53, "polarisation_of_plasmon_and_onset": "across c", "lowest_plasmon_eV": 13.02, "interband_onset_eV": null, "reflectance_percent": {"450 nm": 57, "550 nm": 59, "633 nm": 57, "650 nm": 56}, "permittivity_at_633_nm": {"ε1": 1.7, "ε2": 26}, "interband_ε2": {"0.5 eV": 68, "0.75 eV": 54, "1 eV": 45, "1.25 eV": 34, "1.5 eV": 33, "2 eV": 26, "3 eV": 13, "5 eV": 10}, "colour_CIELAB": {"L*": 81, "a*": -1, "b*": 1, "C*": 1}, "sunlight_absorbed_by_an_opaque_piece_percent": 39, "daylight_through_a_10_nm_film_percent": 18, "width_of_hyperbolic_range_eV": 0.0, "absorption_of_a_small_sphere_in_water_um2_per_um3": {"400 to 700 nm": 14, "700 to 1350 nm": 4.4}, "mean_interband_ε2_from_800_to_2500_nm": 46}, "structure": {"cell": {"a": 3.312, "c": 11.103}, "sites": [["Zr", "2g", 0, 0, 0.333], ["Zr", "2h", 0.5, 0.5, 0.1466], ["Ir", "1a", 0, 0, 0], ["Au", "1d", 0.5, 0.5, 0.5]], "relaxed_in": "r²SCAN", "starting_structure": "a guess, made by putting other elements into a known structure and scaling its cell"}, "ground_state": {"method": "r²SCAN", "program": "dft", "energy_above_hull_meV_per_atom": 54, "magnetic_order": "none"}, "notes_on_the_results": {"notes": ["The free electrons' plasma energy is 3.64 eV (4.1 across c and 2.5 along c). The plasmon is given for light polarised across c, where the crystal conducts best. That polarisation's ε₁ first rises through zero at 1.18 eV, but with an ε₂ of 29 that is too damped to count as a plasmon. The lowest zero that is sharp, or has little loss, is the plasmon at 13.02 eV.", "For light polarised across c, the ε₂ of the transitions between bands is already over 1 at 0.3 eV, the lowest energy that is looked at, so no onset is given. A clear window, in which it stays under 1 just above the plasmon, is looked for only where the plasmon lies under 5 eV.", "At 633 nm, by axis, ε is 3.2 + 28i across c and −1.1 + 22i along c.", "The absorption of a small sphere of it in water has no strong, clear peak between 0.5 and 5 eV, but rises to 52 μm² per μm³ by 5 eV. The sphere's plasmon needs ε₁ near −3.5 and a small ε₂.", "From 3.39 eV to 4.63 eV, ε₁ is negative for one polarisation and positive for another, and that is the widest of several such stretches. But to count as hyperbolic it has to be larger in size than ε₂ in both, and no such range is 0.05 eV wide. Within that stretch it comes nearest at 3.52 eV, where ε is −1.7 + 11i across c and 1.3 + 7.8i along c."]}, "run_times": {"this_property": ["r²SCAN single point with independent-particle optics (6 atoms, 486 k-points, 105 bands, k·p interpolation between the k-points): 1.8 min on 4 vCPUs (Intel Xeon)."]}}